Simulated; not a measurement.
{"formula": "PtI3", "space_group": "C2/c", "property": "point defect", "of": {"defect": "Se on I's site", "site": ["I", "8f", 0.1443, 0.0992, 0.1229]}, "method": {"name": "r²SCAN+rVV10 supercell at one k-point, searched from several starting structures in PBEsol, corrected for its size, and set against HSE06's band edges", "program": "VASP 6.6.1, with our DFT code for the band edges and the permittivity, and pydefect 0.10.1 for the correction", "known_error": "Twenty-four acceptors' levels were 0.26 eV from measured ones on average, and mostly too deep; formation energies were 0.5 eV off for Schottky and Frenkel pairs, nearly all in halides, and a like calculation of neutral oxygen vacancies was 0.8 eV off."}, "caution": "Some of these results are doubtful; see the notes after them.", "structure": {"cell": {"a": 6.737, "b": 12.034, "c": 13.333, "beta": 100.94}, "sites": [["Pt", "4c", 0.25, 0.25, 0], ["Pt", "4e", 0, 0.595, 0.25], ["I", "8f", 0.1075, 0.246, 0.6208], ["I", "8f", 0.1314, 0.4348, 0.1382], ["I", "8f", 0.1443, 0.0992, 0.1229]], "relaxed_in": "r²SCAN+rVV10", "starting_structure": "a calculated one from the Materials Project"}, "values": {"host_band_gap_eV": 1.0, "stable_charges": [0, -1], "transition_levels": [{"charges": "0/-1", "above_valence_band_eV": 0.72, "below_conduction_band_eV": 0.28}], "formation_energy_with_fermi_level_at_valence_band_top_eV": {"+1": 1.43, "0": 0.78, "-1": 1.5}, "formation_energy_with_fermi_level_in_mid_gap_eV": 0.78, "growth_for_these_energies": {"chemical_potentials_from_elements_at_0_K_eV": {"Se": -0.53, "I": -0.16}, "in_equilibrium_with": ["solid Pt₇I₁₅ from our own calculations", "solid PtSe₂ from the Materials Project"]}, "unpaired_electrons": {"0": 1, "-1": 0}, "capture_of_a_carrier": {"charge_before": -1, "captures": "hole", "zero_phonon_line_eV": 0.72, "relaxation_energy_eV": 0.1, "mean_phonon_energy_meV": null, "huang_rhys_factor": null, "classical_barrier_to_nonradiative_capture_eV": null, "emission_peak_if_radiative_eV": 0.62, "emission_width_at_300_K_eV": 0.17}}, "ground_state": {"method": "r²SCAN+rVV10", "program": "our DFT code", "energy_above_hull_meV_per_atom": 0, "magnetic_order": "none"}, "notes_on_the_results": {"notes": ["Charges from +1 to −1 were calculated, in a supercell of 48 atoms whose images lie 11.8 Å apart. There, at one mean-value k-point, away from Γ, VASP relaxed ten defect structures with PBEsol, and then, with r²SCAN+rVV10, the best at each charge that the defect held. A relaxation stops, often at its first step in the second functional, once it is predicted to gain under 4 meV more in the first or 8 meV in the second, and that gain is counted. One that runs out of steps may have up to 50 meV left. The size correction (after Kumagai and Oba) uses a static permittivity of 10 to 24 by axis, from our DFT code's perturbation theory with r²SCAN. That functional gives this crystal a direct gap of only 0.47 eV, so the permittivity is a rough one, from a coarse k-mesh that avoids the points of high symmetry. Of three sites it is on the one that is lowest at a charge of −1, by 0.15 and 0.91 eV in PBEsol. Its other charges were started only there, and on another site its levels may differ.", "Aligned by the mean electrostatic potential, HSE06's valence-band top lies 0.39 eV below r²SCAN+rVV10's, and its conduction-band bottom 0.16 eV above r²SCAN+rVV10's, whose gap is 0.44 eV with the supercell's settings. These values leave out spin–orbit coupling, which narrows the ground state's gap by 0.05 eV. Unless it is said below, a deep level stays put while those edges move, so its depth changes by that edge's shift.", "At a charge of −1, it has 2 Pt at 2.42 to 2.47 Å, where I had 2 Pt at 2.63 to 2.66 Å. At a charge of 0, with one unpaired electron and 54% of the atoms' spin on one Se, it has 2 Pt at 2.39 to 2.43 Å, where I had 2 Pt at 2.63 to 2.66 Å, and lies 0.3 Å off the site.", "By these energies the crystal can't form from I₂ at 1000 K and 1 bar (−1.06 eV for I), so the growth that needs the least of that gas is taken, whether or not it is the best.", "At a charge of −1 the defect can capture a hole from the valence-band top, which frees 0.72 eV. The atoms then move, by 2.5 amu^½ Å in mass-weighted distance, and give 0.10 eV to phonons, so the emission peaks at 0.62 eV. Of that relaxation, 0.03 eV is the correction for the cell's size, mostly for the ions' polarisation beyond it. The motion and its forces are only those within the cell. They relax too little within the cell for the phonons' energy to be told from noise, but by a classical estimate the band is 0.17 eV wide at half its height at 300 K. As it came, that energy is 14 meV, for a Huang–Rhys factor of 7.0, which is only for information. The two states' parabolas cross 0.97 eV up, which is the classical barrier to capture without light. Any error in HSE06's gap passes into these energies. With so little relaxation the barrier can't be told from noise either. In our tests in GaN, this method's emission peaks were 0.15 to 0.9 eV too low.", "At a charge of +1, where it isn't stable, the last carriers may be the band's own, which only so small a cell holds near the defect. Only the nearest neighbours are listed, so longer bonds may be left out.", "The remaining notes are on the crystal's structure and ground state.", "The ground state's band edges weren't searched for again with spin–orbit coupling, so its gap with that may be too wide.", "In r²SCAN+rVV10, a gap as narrow as this crystal's is often half the real one, or less."]}, "run_times": {"this_property": ["Our DFT code, r²SCAN single point (16 atoms, 24 k-points): 19 s on 4 vCPUs (AMD EPYC).", "Our DFT code, r²SCAN single point (16 atoms, 80 k-points): 18 s on 16 vCPUs (AMD EPYC).", "Our DFT code, r²SCAN single point with band energies, 2 runs (16 atoms, 50 k-points): 17 s (bands at 30 k-points) and 24 s (bands at 75 k-points) on 16 vCPUs (AMD EPYC).", "Our DFT code, r²SCAN single point with band energies (16 atoms, 45 k-points, bands at 4 k-points): 29 s on 4 vCPUs (Intel Xeon).", "Our DFT code, HSE06 single point with band energies (16 atoms, 30 k-points, bands at 10 k-points): 8.9 min on 32 vCPUs (Intel Xeon).", "Our DFT code, r²SCAN DFPT permittivity and Born charges with their ground state (16 atoms, 24 k-points): 7.6 min on 16 vCPUs (AMD EPYC).", "Our DFT code, r²SCAN DFPT Γ-point phonons with their ground state (16 atoms, 24 k-points): 2.6 min on 16 vCPUs (Intel Xeon).", "pydefect, finite-size charge corrections, 11 runs: 2 s each on 4 vCPUs (AMD EPYC), summing to 22 s.", "Its runs, timed or not, include those on the perfect crystal, and any on an element, but not those behind its hull of competing phases."]}}